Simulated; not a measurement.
{"formula": "Ca2Zn4Ga3Sn", "space_group": "P-4m2", "property": "electric field gradients and quadrupole couplings", "method": {"name": "r²SCAN", "program": "dft", "known_error": "In our tests on 74 crystals, 83 quadrupole couplings of various elements lay typically 10% from the measured ones, and within 25% four times in five, though small ones can be far off."}, "notes": ["The gradients are for atoms at rest. Vzz is the tensor's principal value of largest size. A coupling is the size of eQVzz/h, for the isotope's tabulated quadrupole moment Q (Stone, IAEA, INDC(NDS)-0833, 2021). A site's number counts its element's sites in the structure's order.", "Spin–orbit coupling is left out, which can move the gradients at and beside Sn. In our tests it moved some heavy elements' by next to nothing, and Bi's in Bi₂Se₃ by over half.", "The remaining notes are on the crystal's structure and ground state.", "r²SCAN puts grey tin, the reference for Sn, about 0.1 eV per atom too far below white tin, the metal (against the real difference in Mehl et al., arXiv:2010.07168). So a metal's formation energy can be about 0.1 eV too high for each Sn atom, as our fit to measured intermetallics also finds, with a wide scatter. That changes its energy above the hull only where elemental Sn is a competing phase."], "caution": "Some of these results are doubtful; see the notes after them.", "values": {"sites": {"Ca": {"Vzz_1e21_V_per_m2": 1.31, "asymmetry": 0.2, "isotope": "43Ca", "quadrupole_coupling_size_MHz": 1.3, "highest_NQR_line_MHz": 0.277}, "Zn1": {"Vzz_1e21_V_per_m2": -2.26, "asymmetry": 0.0, "isotope": "67Zn", "quadrupole_coupling_size_MHz": 6.68, "highest_NQR_line_MHz": 2.0}, "Zn2": {"Vzz_1e21_V_per_m2": -2.19, "asymmetry": 0.0, "isotope": "67Zn", "quadrupole_coupling_size_MHz": 6.45, "highest_NQR_line_MHz": 1.94}, "Zn3": {"Vzz_1e21_V_per_m2": -3.72, "asymmetry": 0.05, "isotope": "67Zn", "quadrupole_coupling_size_MHz": 11.0, "highest_NQR_line_MHz": 3.29}, "Ga1": {"Vzz_1e21_V_per_m2": -5.25, "asymmetry": 0.0, "Vzz_axis": "along c", "isotope": "69Ga", "quadrupole_coupling_size_MHz": 21.7, "highest_NQR_line_MHz": 10.9}, "Ga2": {"Vzz_1e21_V_per_m2": -2.1, "asymmetry": 0.09, "Vzz_axis": "along c (towards a neighbouring Zn)", "isotope": "69Ga", "quadrupole_coupling_size_MHz": 8.66, "highest_NQR_line_MHz": 4.34}, "Sn": {"Vzz_1e21_V_per_m2": -11.1, "asymmetry": 0.0}}}, "structure": {"cell": {"a": 4.219, "c": 11.132}, "sites": [["Ca", "2g", 0, 0.5, 0.2354], ["Zn", "1a", 0, 0, 0], ["Zn", "1b", 0.5, 0.5, 0], ["Zn", "2g", 0, 0.5, 0.6511], ["Ga", "1c", 0.5, 0.5, 0.5], ["Ga", "2g", 0, 0.5, 0.8698], ["Sn", "1d", 0, 0, 0.5]], "relaxed_in": "r²SCAN", "starting_structure": "a calculated one from the Alexandria database"}, "ground_state": {"method": "r²SCAN", "program": "dft", "energy_above_hull_meV_per_atom": 44, "magnetic_order": "none"}, "notes_on_the_results": {"notes": ["By Löwdin's projections, Ga1's p orbital along the axis of Vzz holds 1.10 electrons, and the two across it 0.76 each on average; Ga2's p orbital along the axis of Vzz holds 1.11 electrons, and the two across it 1.07 each on average. These counts move charge from anions to cations, so they compare only between sites with like neighbours, and to about 0.03 electron. In our tests such counts followed large changes of a gradient, but not always those of about 10%.", "At Ca, Zn1, Zn2, Zn3 and Sn, a coarser mesh of k-points may change the gradient by up to a quarter, or by 0.04 × 10²¹ V/m² where it is small."]}, "run_times": {"this_property": ["r²SCAN single point with electric field gradients, 2 runs (10 atoms): 20 s (968 k-points) and 23 s (1,960 k-points) on 16 vCPUs (AMD EPYC).", "r²SCAN single point (10 atoms, 432 k-points): 44 s on 4 vCPUs (AMD EPYC).", "Together these used 14 vCPU-minutes."]}}